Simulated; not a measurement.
{"formula": "CaTiNbIr2", "space_group": "I-4m2", "property": "relaxed structure and formation energy", "method": {"name": "r²SCAN", "program": "dft", "known_error": "On alloys and other crystals with few anions or none in our tests, it missed measured formation enthalpies by 0.05 eV per atom and volumes by 1.5% on average. Its competing phases and elements may have used any of our builds. Put on one zero, their energies agreed within 0.13 meV per atom in nine of ten, but about one magnetic run in fifty ended in another state."}, "notes": ["A learned potential took the relaxation's first steps, and DFT finished it. No distortion of lower symmetry was looked for, except any that an order of spins or orbitals brings, so the crystal may be unstable against one.", "The values with spin–orbit coupling rest on a further run, with no atom moved. All the others leave it out.", "The hull is built from a list of measured and predicted phases of these elements, in the same method. Most of those were relaxed by a learned potential and then loosely by DFT, which in a few left the potential's cell as it was.", "In our tests the cohesive energies of 22 transition metals missed by 0.4 eV per atom on average, and a compound carries its elements' errors in proportion.", "The states at the Fermi level are averaged over about 0.1 eV.", "Our list of phases has no other structure of this formula, so none was compared."], "values": {"formation_energy_eV_per_atom": -0.681, "energy_above_hull_meV_per_atom": 0, "cohesive_energy_eV_per_atom": 6.17, "band_gap_eV": 0.0, "states_at_fermi_level_per_eV_per_atom": 0.57, "unenhanced_sommerfeld_coefficient_mJ_per_K2_per_mol_of_atoms": 1.34, "density_g_per_cm3": 9.38, "volume_Å3_per_atom": 20.02, "magnetic_order": "none", "formation_energy_with_spin_orbit_eV_per_atom": -0.683, "band_gap_with_spin_orbit_eV": 0.0, "states_at_fermi_level_with_spin_orbit_per_eV_per_atom": 0.56, "dimensions_of_bonding": 3, "is_polar": false, "nearest_neighbours_Å": {"Nb–Ir": 2.56, "Ti–Ir": 2.56, "Ca–Ir": 3.34}, "neighbours": {"Ca": "8 Ir at 3.34 Å, 4 Ti at 3.42 Å and 4 Nb at 3.42 Å", "Ti": "4 Ir at 2.56 Å, 4 Nb at 3.08 Å and 4 Ca at 3.42 Å [distorted cuboctahedron]", "Nb": "4 Ir at 2.56 Å, 4 Ti at 3.08 Å and 4 Ca at 3.42 Å [distorted cuboctahedron]", "Ir": "2 Ti at 2.56 Å, 2 Nb at 2.56 Å, 1 Ir at 2.57 Å and 4 Ca at 3.34 Å"}, "lowest_mixture_of_other_formulas": [{"formula": "Ti5NbIr6", "space_group": "Immm", "share_of_atoms": 0.48, "formation_energy_eV_per_atom": -0.925, "structure_is_from": "Alexandria"}, {"formula": "Ca3Ir", "space_group": "Pnma", "share_of_atoms": 0.213, "formation_energy_eV_per_atom": -0.327, "structure_is_from": "Alexandria"}, {"formula": "Nb3Ir", "space_group": "Pm-3n", "share_of_atoms": 0.187, "formation_energy_eV_per_atom": -0.487, "structure_is_from": "the Materials Project"}, {"formula": "Ca2NbIr3", "space_group": "P6_3/mmc", "share_of_atoms": 0.12, "formation_energy_eV_per_atom": -0.58, "structure_is_by_analogy": true}], "energy_above_that_mixture_meV_per_atom": -7}, "structure": {"cell": {"a": 4.36, "c": 10.533}, "sites": [["Ca", "2a", 0, 0, 0], ["Ti", "2c", 0, 0.5, 0.25], ["Nb", "2d", 0, 0.5, 0.75], ["Ir", "4e", 0, 0, 0.3781]], "relaxed_in": "r²SCAN", "before_relaxation": {"source": "a calculated one from the Open Quantum Materials Database", "space_group": "I-4m2", "cell": {"a": 4.371, "c": 10.593}, "sites": [["Ca", "2a", 0, 0, 0], ["Ti", "2c", 0, 0.5, 0.25], ["Nb", "2d", 0, 0.5, 0.75], ["Ir", "4e", 0, 0, 0.3784]]}}, "notes_on_the_results": {"notes": ["The formation energy is relative to fcc Ca, ω-Ti (lower in r²SCAN than its usual form), bcc Nb and fcc Ir.", "No lower state came from starting with parallel or opposed spins."]}, "run_times": {"relaxation_and_ground_state": ["The learned potential PET-MAD, first guess at the structure, which DFT may not use (5 atoms): 10 s on 4 vCPUs (Intel Xeon).", "r²SCAN single point, 11 runs: from 8 s (5 atoms, 400 k-points, light settings) to 37 s (10 atoms, 216 k-points, spin-polarised, light settings) on 4 vCPUs (AMD EPYC), summing to 2.7 min.", "r²SCAN single point (10 atoms, 256 k-points, spin-polarised, light settings): 20 s on 16 vCPUs (AMD EPYC).", "r²SCAN relaxation (5 atoms, 400 k-points, 5 steps): 19 s on 4 vCPUs (AMD EPYC).", "r²SCAN single point with band energies (5 atoms, 512 k-points, bands at 199 k-points): 26 s on 4 vCPUs (AMD EPYC).", "r²SCAN single point with density of states (5 atoms, 243 k-points, 1,944-point k-mesh for the density of states): 20 s on 4 vCPUs (AMD EPYC).", "r²SCAN+SOC single point with density of states (5 atoms, 243 k-points, 1,944-point k-mesh for the density of states): 21 s on 16 vCPUs (AMD EPYC).", "Together these used 27 vCPU-minutes."]}}